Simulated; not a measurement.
{"formula": "LaSe2", "space_group": "P4bm", "property": "electric field gradients and quadrupole couplings", "method": {"name": "r²SCAN+rVV10", "program": "dft", "known_error": "In our tests on 74 crystals, 83 quadrupole couplings of various elements lay typically 10% from the measured ones, and within 25% four times in five, though small ones can be far off."}, "notes": ["The gradients are for atoms at rest. Vzz is the tensor's principal value of largest size. A coupling is the size of eQVzz/h, for the isotope's tabulated quadrupole moment Q (Stone, IAEA, INDC(NDS)-0833, 2021). A site's number counts its element's sites in the structure's order."], "caution": "The crystal's structure or ground state is in some doubt; see the notes after the results.", "values": {"sites": {"La1": {"Vzz_1e21_V_per_m2": -1.57, "asymmetry": 0.0, "Vzz_axis": "along c (towards a neighbouring Se)", "isotope": "139La", "quadrupole_coupling_size_MHz": 7.84, "highest_NQR_line_MHz": 1.68}, "La2": {"Vzz_1e21_V_per_m2": 2.89, "asymmetry": 0.53, "Vzz_axis": "at right angles to c", "isotope": "139La", "quadrupole_coupling_size_MHz": 14.4, "highest_NQR_line_MHz": 3.0}, "La3": {"Vzz_1e21_V_per_m2": -6.44, "asymmetry": 0.69, "Vzz_axis": "at 39° to its shortest bond (to Se)", "isotope": "139La", "quadrupole_coupling_size_MHz": 32.1, "highest_NQR_line_MHz": 6.53}, "Se1": {"Vzz_1e21_V_per_m2": -5.37, "asymmetry": 0.0}, "Se2": {"Vzz_1e21_V_per_m2": 6.12, "asymmetry": 0.75}, "Se3": {"Vzz_1e21_V_per_m2": -6.49, "asymmetry": 0.0}, "Se4": {"Vzz_1e21_V_per_m2": 44.7, "asymmetry": 0.04}}}, "structure": {"cell": {"a": 8.51, "c": 8.592}, "sites": [["La", "2a", 0, 0, 0], ["La", "2b", 0.5, 0, 0.0032], ["La", "4c", 0.2375, 0.7375, 0.5545], ["Se", "2a", 0, 0, 0.6401], ["Se", "2b", 0.5, 0, 0.6455], ["Se", "4c", 0.2466, 0.7466, 0.9117], ["Se", "8d", 0.0379, 0.2535, 0.2759]], "relaxed_in": "r²SCAN+rVV10", "starting_structure": "a guess, made by putting other elements into another crystal's structure, and relaxing or resizing it with learned potentials"}, "ground_state": {"method": "r²SCAN+rVV10", "program": "dft", "energy_above_hull_meV_per_atom": 0, "magnetic_order": "none"}, "notes_on_the_results": {"notes": ["The remaining notes are on the crystal's structure and ground state.", "In r²SCAN+rVV10, a gap as narrow as this crystal's is often half the real one, or less."]}, "run_times": {"this_property": ["r²SCAN+rVV10 single point with electric field gradients (24 atoms, 54 k-points): 2.2 min on 4 vCPUs (Intel Xeon)."]}}